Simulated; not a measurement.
{"material": "amorphous SiO₂/largely crystalline HfO₂ with an oxide layer of 75% Gd and 25% Be", "family": "dipole layers between amorphous silica and largely crystalline hafnia", "design": {"dopant": "Be", "codopant": "Gd", "share": 75}, "added_cations_1e14_per_cm2": {"Be": 1.81, "Gd": 5.44}, "method": "Learned potentials made this structure. NEP89 quenched the two films, and PET-MAD relaxed them, and then, with every mass set to 25 u, melted the middle of the stack at 5000 K, held it at 3200 K for 4.5 ps, cooled it to 1400 K in 9 ps and then to 100 K, and relaxed it. r²SCAN in VASP at 420 eV (PAW, Γ point, dipole correction) then relaxed it for up to 12 steps, towards 0.12 eV/Å. Atoms tagged 0 stayed where the potentials put them, and those tagged 2 moved as one body. A threshold shift is the vacuum step of a blank, which is the same stack with a layer of HfO₂, less this stack's. The learned potential is poor for open 4f shells, so it melted Y in place of Gd, and only the DFT relaxation tells the two apart. There Gd is trivalent, with its 4f electrons held in the core, so their levels are left out of the gap. Our DFT code has no PAW file of Eu, Gd or Yb with 4f in the core, so VASP calculated these cells. The undoped ones are our DFT code's.", "check_against_measurements": "This method missed its check: for six elements, differences between mean shifts were 0.32 V off, where 0.25 was allowed and predicting no change gives 0.44. That supports a large change's direction, and not its size. The other quantities are unchecked. No measured shift was compared for Be. Measured with Gd alone, in other stacks: about −0.35 V from a cap of unknown dose, though +0.11 V without the gate's silicon overlayer (Caraveo-Frescas et al., Applied Physics Letters, 2012).", "limits": "There is no silicon channel, gate metal or fixed charge, and the layer was put at the interface by hand. The potentials have no explicit long-range electrostatics. PET-MAD's energies favour large dipoles more than r²SCAN's do, so it probably exaggerates differences between layers. The slab's free faces can set its gap. The melt's height is fixed by an assumed volume for each oxide, which the added thickness mostly repeats.", "note": "This is one small glass. Its step scatters from glass to glass by 0.6 to 1.2 V, depending on the layer, so only the mean of many is a prediction. A state's shares are of its weight inside VASP's PAW spheres, and another division would give other shares.", "zero_of_the_shifts": "The blank only adds HfO₂ to HfO₂, which should shift nothing, yet its vacuum step lies 0.26 ± 0.05 V from that of the stack with no layer, for an unknown cause. So the zero of these shifts is unsure by about that much, and those from the blank were mostly more negative than the measured ones.", "threshold_shift_of_all_cells_V": {"mean": -0.339, "standard_error": 0.062, "cells": 125, "mean_from_the_stack_with_no_layer": -0.072}, "r2SCAN": {"vacuum_step_hafnia_less_silica_eV": -1.729, "slab_gap_eV": 4.187, "highest_filled_state_shares": {"O": 0.92, "Si": 0.0, "Hf": 0.05, "Gd": 0.03, "Be": 0.0}, "lowest_empty_state_shares": {"O": 0.15, "Si": 0.0, "Hf": 0.84, "Gd": 0.01, "Be": 0.0}, "threshold_shift_V": 0.315, "largest_force_left_eV_per_angstrom": 0.097, "dopants": {"Be": {"effective_coordination_number": 2.95, "oxygen_bond_angstrom": 1.553, "share_of_its_oxygens_on_Si": 0.67, "share_of_its_oxygens_on_Hf": 0.5}, "Gd": {"effective_coordination_number": 5.55, "oxygen_bond_angstrom": 2.277, "share_of_its_oxygens_on_Si": 0.3, "share_of_its_oxygens_on_Hf": 0.7}}, "Si_O_Si_bridges": 43, "oxygens_on_one_Si": 10, "O_O_bonds": 0}, "structure_from_the_learned_potentials": {"cell_angstrom": [10.5, 10.5, 29.0], "elements": "O O O O O Si Si O Si Si Si O Si Si O O O Si O Si Si O O Si Si Si O O O O O Si O O O O O O O O Si O O O Si O O O O O O O O Si O O O Si Si O Si Si Si O Si O Si O O O O O Hf O O O Hf O Hf O O O O O O O Hf O O O Hf Hf O O O O Hf O O O O O O Hf Hf O Hf O Hf O O Hf O O Hf Hf O O Hf O Hf O Hf O Hf O Hf O O Hf O Hf O O Hf O O O O O O O Hf Hf Gd Gd O O O O O Be O Gd Be Gd Gd O O O Gd O O", "tags": "1010110000001111001011010011000100110011101000010101110010110100101101102112222212121122122122212121111111122221112221122112111222121212212112111111111111111111111", "positions_angstrom": [[9.136, 7.91, 10.383], [6.463, 9.793, 5.395], [6.479, 6.661, 12.735], [7.145, 3.904, 5.776], [4.673, 5.494, 11.226], [9.115, 1.126, 9.099], [5.062, 9.721, 6.233], [4.737, 3.018, 6.319], [2.286, 0.317, 6.313], [1.471, 7.931, 7.582], [6.609, 5.971, 8.668], [3.157, 4.156, 8.049], [10.394, 6.924, 10.219], [6.752, 5.72, 13.996], [1.031, 7.594, 9.201], [3.814, 4.261, 13.429], [5.326, 6.929, 8.294], [5.747, 4.28, 6.511], [0.553, 6.898, 11.707], [3.699, 2.698, 7.509], [8.423, 9.268, 10.804], [4.61, 2.306, 11.512], [3.79, 0.089, 5.677], [3.366, 5.058, 12.041], [8.681, 3.822, 6.344], [6.807, 9.943, 8.662], [9.369, 10.46, 10.228], [1.13, 7.766, 14.158], [4.597, 8.189, 6.123], [6.177, 4.528, 8.061], [0.676, 4.201, 8.688], [3.878, 1.686, 10.221], [8.748, 3.639, 7.964], [8.982, 10.395, 5.456], [6.89, 4.122, 13.784], [6.773, 6.327, 10.226], [1.889, 9.407, 7.024], [8.011, 6.479, 7.947], [9.521, 2.51, 9.93], [7.513, 0.954, 8.8], [2.136, 3.885, 9.38], [4.516, 2.015, 8.728], [6.109, 8.891, 14.349], [9.978, 0.842, 7.672], [9.97, 1.032, 6.056], [5.452, 10.163, 7.772], [8.366, 7.775, 5.633], [2.372, 2.361, 9.943], [2.732, 6.909, 7.329], [2.837, 6.381, 12.855], [0.962, 0.732, 5.448], [8.553, 9.566, 14.864], [3.768, 0.043, 10.466], [1.694, 7.525, 12.657], [9.45, 2.54, 5.697], [2.49, 1.681, 7.186], [4.834, 8.165, 11.328], [7.912, 9.303, 5.974], [3.854, 9.464, 11.684], [6.932, 9.27, 10.096], [9.066, 6.73, 6.688], [5.665, 6.757, 11.341], [4.341, 6.862, 6.984], [4.889, 5.607, 6.079], [7.328, 9.758, 13.761], [9.337, 5.275, 6.006], [9.693, 3.99, 9.236], [4.298, 10.208, 13.06], [0.046, 7.358, 7.018], [2.328, 4.701, 10.818], [9.623, 5.44, 10.02], [7.828, 9.237, 7.608], [9.577, 9.424, 22.065], [1.376, 4.557, 18.396], [1.653, 2.423, 19.701], [0.19, 0.674, 21.786], [6.909, 7.673, 23.156], [5.758, 2.423, 23.595], [4.318, 2.422, 22.076], [2.949, 9.415, 23.538], [4.166, 9.374, 19.891], [0.505, 5.924, 23.601], [4.149, 1.883, 15.578], [5.758, 5.927, 23.595], [4.292, 4.053, 17.819], [6.764, 2.489, 19.015], [6.91, 4.174, 23.161], [2.948, 5.918, 23.549], [1.616, 9.497, 19.699], [0.191, 4.172, 21.789], [9.575, 2.424, 22.068], [2.875, 7.794, 19.53], [2.912, 0.672, 21.59], [5.438, 4.172, 21.779], [2.949, 2.414, 23.554], [1.377, 7.453, 18.254], [9.576, 5.924, 22.064], [4.151, 2.312, 19.889], [0.506, 2.421, 23.605], [9.181, 2.405, 19.909], [6.754, 4.854, 17.453], [6.56, 0.376, 17.566], [6.799, 9.414, 19.657], [5.275, 2.238, 17.376], [2.168, 7.522, 16.095], [3.496, 8.98, 15.317], [0.14, 9.45, 18.295], [5.439, 7.67, 21.77], [4.321, 5.92, 22.075], [2.915, 7.66, 21.59], [8.197, 2.427, 23.533], [5.144, 5.959, 17.173], [6.379, 7.605, 17.783], [3.711, 5.937, 19.859], [1.658, 7.669, 23.175], [1.656, 4.169, 23.181], [8.166, 4.174, 21.576], [9.24, 0.498, 17.953], [7.731, 4.279, 19.386], [8.165, 0.678, 21.576], [6.906, 0.674, 23.159], [9.416, 6.055, 19.903], [2.715, 0.764, 19.482], [8.197, 9.424, 23.526], [3.002, 4.006, 19.454], [1.387, 0.723, 17.795], [7.88, 0.738, 19.441], [2.913, 4.161, 21.597], [0.507, 9.421, 23.602], [4.322, 9.42, 22.067], [9.18, 4.37, 17.911], [1.658, 0.67, 23.177], [3.998, 0.484, 17.81], [0.194, 7.674, 21.781], [7.884, 7.621, 19.434], [5.758, 9.424, 23.589], [8.198, 5.927, 23.528], [9.333, 9.374, 19.94], [8.168, 7.671, 21.574], [6.679, 2.552, 16.035], [6.817, 5.961, 19.832], [5.436, 0.674, 21.774], [10.485, 5.946, 18.124], [5.407, 9.324, 18.208], [2.653, 0.364, 16.0], [8.148, 0.908, 15.979], [7.011, 0.848, 13.874], [9.602, 2.485, 16.025], [0.407, 6.235, 16.18], [0.81, 9.141, 16.346], [3.859, 7.802, 17.709], [3.976, 5.326, 14.626], [5.473, 5.837, 15.074], [9.605, 7.738, 15.289], [4.649, 9.272, 14.26], [0.042, 2.537, 18.151], [5.343, 2.353, 13.587], [8.068, 9.331, 12.371], [3.282, 5.866, 15.904], [8.103, 6.177, 14.799], [8.182, 4.125, 15.876], [2.373, 8.826, 11.983], [9.251, 7.783, 17.787]]}, "structure_after_r2SCAN": {"cell_angstrom": [10.5, 10.5, 29.0], "elements": "O O O O O Si Si O Si Si Si O Si Si O O O Si O Si Si O O Si Si Si O O O O O Si O O O O O O O O Si O O O Si O O O O O O O O Si O O O Si Si O Si Si Si O Si O Si O O O O O Hf O O O Hf O Hf O O O O O O O Hf O O O Hf Hf O O O O Hf O O O O O O Hf Hf O Hf O Hf O O Hf O O Hf Hf O O Hf O Hf O Hf O Hf O Hf O O Hf O Hf O O Hf O O O O O O O Hf Hf Gd Gd O O O O O Be O Gd Be Gd Gd O O O Gd O O", "tags": "1010110000001111001011010011000100110011101000010101110010110100101101102112222212121122122122212121111111122221112221122112111222121212212112111111111111111111111", "positions_angstrom": [[9.135, 7.887, 10.191], [6.463, 9.793, 5.395], [6.229, 6.755, 12.659], [7.145, 3.904, 5.776], [4.65, 5.427, 11.049], [9.12, 1.108, 9.099], [5.062, 9.721, 6.233], [4.737, 3.018, 6.319], [2.286, 0.317, 6.313], [1.471, 7.931, 7.582], [6.609, 5.971, 8.668], [3.157, 4.156, 8.049], [10.374, 6.878, 10.148], [6.699, 5.743, 13.796], [1.057, 7.546, 9.189], [3.797, 4.28, 13.327], [5.326, 6.929, 8.294], [5.747, 4.28, 6.511], [0.475, 6.856, 11.656], [3.699, 2.698, 7.509], [8.433, 9.198, 10.733], [4.529, 2.27, 11.446], [3.79, 0.089, 5.677], [3.367, 5.049, 11.935], [8.681, 3.822, 6.344], [6.807, 9.943, 8.662], [9.357, 10.441, 10.234], [1.188, 7.764, 13.985], [4.597, 8.189, 6.123], [6.177, 4.528, 8.061], [0.676, 4.201, 8.688], [3.814, 1.654, 10.161], [8.748, 3.639, 7.964], [8.982, 10.395, 5.456], [6.893, 4.175, 13.466], [6.79, 6.32, 10.218], [1.889, 9.407, 7.024], [8.011, 6.479, 7.947], [9.536, 2.488, 9.925], [7.516, 0.953, 8.803], [2.123, 3.867, 9.349], [4.516, 2.015, 8.728], [6.107, 8.917, 14.283], [9.978, 0.842, 7.672], [9.97, 1.032, 6.056], [5.452, 10.163, 7.772], [8.366, 7.775, 5.633], [2.316, 2.33, 9.881], [2.732, 6.909, 7.329], [2.885, 6.437, 12.651], [0.962, 0.732, 5.448], [8.566, 9.556, 14.712], [3.694, 0.021, 10.306], [1.692, 7.515, 12.478], [9.45, 2.54, 5.697], [2.49, 1.681, 7.186], [4.706, 8.12, 11.043], [7.912, 9.303, 5.974], [3.775, 9.411, 11.482], [6.915, 9.265, 10.092], [9.066, 6.73, 6.688], [5.563, 6.75, 11.194], [4.341, 6.862, 6.984], [4.889, 5.607, 6.079], [7.342, 9.695, 13.612], [9.337, 5.275, 6.006], [9.695, 3.962, 9.229], [4.264, 10.078, 12.87], [0.046, 7.358, 7.018], [2.279, 4.664, 10.784], [9.594, 5.401, 10.003], [7.828, 9.237, 7.608], [9.589, 9.388, 21.724], [1.407, 4.573, 18.184], [1.732, 2.384, 19.382], [0.201, 0.638, 21.445], [6.92, 7.637, 22.815], [5.769, 2.388, 23.254], [4.329, 2.386, 21.735], [2.961, 9.379, 23.197], [4.199, 9.354, 19.577], [0.516, 5.888, 23.26], [4.177, 1.884, 15.334], [5.769, 5.891, 23.254], [4.355, 3.991, 17.55], [6.825, 2.48, 18.695], [6.921, 4.138, 22.82], [2.959, 5.882, 23.208], [1.659, 9.46, 19.381], [0.202, 4.136, 21.448], [9.586, 2.388, 21.727], [2.914, 7.77, 19.214], [2.924, 0.636, 21.25], [5.449, 4.136, 21.439], [2.96, 2.378, 23.213], [1.403, 7.4, 17.989], [9.587, 5.888, 21.723], [4.198, 2.257, 19.564], [0.517, 2.385, 23.264], [9.209, 2.367, 19.61], [6.817, 4.842, 17.201], [6.573, 0.39, 17.288], [6.833, 9.406, 19.332], [5.303, 2.184, 17.087], [2.193, 7.482, 15.884], [3.491, 8.924, 15.105], [0.162, 9.425, 18.014], [5.45, 7.634, 21.429], [4.332, 5.884, 21.734], [2.926, 7.624, 21.249], [8.208, 2.391, 23.192], [5.179, 5.917, 17.044], [6.41, 7.592, 17.517], [3.784, 5.907, 19.504], [1.669, 7.633, 22.834], [1.667, 4.133, 22.84], [8.177, 4.138, 21.236], [9.276, 0.476, 17.682], [7.762, 4.283, 19.075], [8.177, 0.642, 21.235], [6.918, 0.638, 22.818], [9.391, 6.011, 19.592], [2.761, 0.712, 19.154], [8.208, 9.388, 23.185], [3.049, 3.965, 19.148], [1.416, 0.672, 17.507], [7.897, 0.733, 19.133], [2.924, 4.125, 21.256], [0.518, 9.385, 23.262], [4.334, 9.384, 21.726], [9.222, 4.349, 17.624], [1.669, 0.634, 22.836], [4.024, 0.438, 17.491], [0.205, 7.638, 21.44], [7.894, 7.605, 19.116], [5.769, 9.388, 23.248], [8.209, 5.892, 23.187], [9.357, 9.324, 19.629], [8.179, 7.636, 21.233], [6.684, 2.577, 15.719], [6.808, 5.947, 19.517], [5.447, 0.638, 21.433], [10.502, 5.921, 17.841], [5.437, 9.312, 17.896], [2.62, 0.356, 15.655], [8.194, 0.935, 15.715], [7.066, 0.791, 13.564], [9.687, 2.494, 15.712], [0.43, 6.158, 15.917], [0.834, 9.087, 16.11], [3.898, 7.81, 17.438], [4.013, 5.249, 14.548], [5.506, 5.741, 14.966], [9.641, 7.707, 15.003], [4.644, 9.198, 14.078], [0.102, 2.53, 17.856], [5.432, 2.379, 13.434], [8.121, 9.097, 12.306], [3.3, 5.833, 15.767], [8.084, 6.21, 14.511], [8.249, 4.159, 15.568], [2.265, 8.828, 11.742], [9.283, 7.744, 17.503]]}, "run_times": ["melt and quench of 2 cells with the learned potential PET-MAD, 64 runs (163 atoms): 2,070 to 7,181 s each on 4 vCPUs (AMD EPYC, Intel Xeon).", "r²SCAN relaxation in VASP, 127 runs (163 atoms): 736 to 7,932 s each on 16 vCPUs (AMD EPYC, Intel Xeon).", "HSE06 single point in VASP, 4 runs (163 atoms): 1,262 to 3,246 s each on 16 vCPUs (AMD EPYC)."]}